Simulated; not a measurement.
{"formula": "AgBi", "space_group": "P2_1/m", "property": "plasma frequency and Fermi velocity", "method": {"name": "r²SCAN+rVV10", "program": "The DFT code and BoltzTraP2 26.3.1", "known_error": "In our tests on 28 metals, its plasma frequencies missed the measured ones by 13% in the median and were mostly too high, most of all in the magnets Fe and FeSn, at 1.7 and 2.6 times the measured."}, "notes": ["BoltzTraP2 interpolated the bands from 1602 irreducible k-points. The sums over the Fermi surface are at 300 K, without spin–orbit coupling. The plasma frequency is Drude's, unscreened. All electrons are taken to have one mean free path λ, which isn't calculated. Correlations that make electrons heavier are left out."], "structure": {"cell": {"a": 4.09, "b": 4.357, "c": 5.752, "beta": 110.48}, "sites": [["Ag", "2e", 0.0834, 0.25, 0.1683], ["Bi", "2e", 0.3605, 0.25, 0.7163]], "relaxed_in": "r²SCAN+rVV10", "starting_structure": "a calculated one from the Alexandria database"}, "values": {"plasma_frequency_eV": 7.26, "rms_fermi_velocity_1e5_m_per_s": 10.5, "resistivity_times_mean_free_path_1e-16_ohm_m2": 10.1, "lowest_plasma_frequency_eV": 7.01, "highest_plasma_frequency_eV": 7.56, "resistivity_times_mean_free_path_along_best_axis_1e-16_ohm_m2": 9.56, "resistivity_times_mean_free_path_along_worst_axis_1e-16_ohm_m2": 10.9}, "ground_state": {"method": "r²SCAN+rVV10", "program": "dft", "energy_above_hull_meV_per_atom": 125, "magnetic_order": "none"}, "notes_on_the_results": {"notes": ["The plasma frequency is 7.56 eV at 11° from a, 7.19 along b and 7.01 at 11° from the normal to the ab plane, with a root mean square of 7.26. On their own k-mesh, these sums have 0.44 states per eV and atom at the Fermi level.", "The resistivity times λ is 9.56 × 10⁻¹⁶ Ω m² at 10° from a, 10.0 along b and 10.9 at 10° from the normal to the ab plane, with a harmonic mean of 10.1.", "The remaining notes are on the crystal's structure and ground state.", "The crystal's structure is within 0.1 Å of space group Cmcm."]}, "run_times": {"this_property": ["r²SCAN+rVV10 single point with band energies (4 atoms, 480 k-points, bands at 220 k-points): 36 s on 4 vCPUs (Intel Xeon).", "r²SCAN+rVV10 single point with band energies, 4 runs (4 atoms, 480 k-points): from 7 s (bands at 588 k-points) to 21 s (bands at 320 k-points) on 16 vCPUs, summing to 56 s.", "BoltzTraP2, band interpolation and Boltzmann transport, 3 runs (4 atoms, 4 bands): from 14 s (220 irreducible k-points) to 20 s (1,602 irreducible k-points) on 4 vCPUs (AMD EPYC), summing to 48 s.", "Together these used 21 vCPU-minutes."]}}